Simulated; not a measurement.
{"formula": "HfSiO4", "space_group": "I4_1/amd", "property": "point defect", "of": {"defect": "Ta on Si's site"}, "method": {"name": "DD-RSH-CAM supercell at one k-point, with the atoms relaxed from where r²SCAN left them after a search in PBEsol, and corrected for its size, with r²SCAN's changes of energy in a larger supercell of 252 atoms", "program": "VASP 6.6.1, with our DFT code for the band gap and the permittivities, and pydefect 0.10.1 for the correction", "known_error": "Seventeen donors' levels were 0.19 eV from measured ones on average, but the six deeper than 0.1 eV were 0.4 off and the worst 1.7; those tests had no larger supercell and no relaxation in the hybrid. This method failed a later check on impurities of many sorts, though it would have passed without the cases in Ge. It missed 6 of 24 measured levels, and we allowed at most a fifth. With each missed one put at a band edge, it was off by 19% of the gap on average, and a guess of mid-gap by 28%. That leaves out 82 more, which it hadn't settled or hadn't been run for. Of the 17 in hosts other than Ge it missed 3, and was off by 14%, against that guess's 25%."}, "notes": ["Where Ta has a partly filled d or f shell, its levels are less sure, since its starting structures and spins come from semilocal functionals, and a hybrid too can misplace such a shell.", "Each charge's spin was chosen at a k-point that splits degenerate levels, and in PBEsol unless another came close there, so a higher one may be the true one. Only the nearest neighbours are listed, so longer bonds may be left out.", "Spin–orbit coupling is left out, though it is strong in the 5d shell of Ta, so any level or spin that involves that shell is less sure.", "The remaining notes are on the crystal's structure and ground state.", "The gap in r²SCAN is typically 20 to 30% too narrow, by our tests."], "caution": "Some of these results are doubtful; see the notes after them.", "values": {"host_band_gap_eV": 8.92, "stable_charges": null, "transition_levels": [{"charges": "+1/0", "above_valence_band_eV": 6.12, "below_conduction_band_eV": 2.8}, {"charges": "0/-2", "above_valence_band_eV": null, "below_conduction_band_eV": null}, {"charges": "-2/-3", "above_valence_band_eV": 7.85, "below_conduction_band_eV": 1.06}], "capture_of_a_carrier": {"charge_before": 0, "captures": "hole", "zero_phonon_line_eV": 6.12, "relaxation_energy_eV": 1.36, "mean_phonon_energy_meV": 76, "huang_rhys_factor": 17.8, "classical_barrier_to_nonradiative_capture_eV": 4.17, "emission_peak_if_radiative_eV": 4.76, "emission_width_at_300_K_eV": 0.8}}, "structure": {"origin_choice": 2, "cell": {"a": 6.582, "c": 5.971}, "sites": [["Hf", "4a", 0, 0.75, 0.125], ["Si", "4b", 0, 0.25, 0.375], ["O", "16h", 0, 0.0654, 0.1949]], "relaxed_in": "r²SCAN", "starting_structure": "a measured one from the Crystallography Open Database"}, "ground_state": {"method": "r²SCAN", "program": "our DFT code", "energy_above_hull_meV_per_atom": 0, "magnetic_order": "none"}, "notes_on_the_results": {"notes": ["Charges from +1 to −3 were calculated, in a supercell of 96 atoms whose images lie 11.1 Å apart. There, at one mean-value k-point, away from Γ, VASP relaxed 18 defect structures with PBEsol, and then, with r²SCAN, the best at each charge that the defect held. A relaxation stops, often at its first step in the second functional, once it is predicted to gain under 4 meV more in the first or 8 meV in the second, and that gain is counted. One that runs out of steps may have up to 50 meV left. The size correction (after Kumagai and Oba) uses a static permittivity of 11.6.", "VASP then relaxed the perfect cell and five of the defect's structures in DD-RSH-CAM, on the same lattice. The perfect cell's atoms moved by up to 0.01 Å, which gained 0.12 eV, and the defect's structures were given the same moves beforehand. The valence-band top is the perfect cell's highest level, moved by r²SCAN's step from its k-point to the true top. The gap of 8.92 eV is DD-RSH-CAM's by our DFT code on r²SCAN's structure, less the 0.03 eV by which relaxing narrowed it at the cell's k-point. These values leave out spin–orbit coupling, which hardly changes the ground state's gap. DD-RSH-CAM's share of exact exchange falls from 100% at short range to 27% at long range, which is the inverse of the crystal's electronic permittivity, and is half way between at 0.3 Å. Where a band edge is made of d levels whose shell isn't full, DD-RSH-CAM's gap can be far too wide: by 1 to 3 eV in the monoxides from MnO to NiO (Liu et al., 2020, J. Phys.: Condens. Matter 32, 015502). In our tests it is 0.7 eV too wide in TiO₂, whose shell is empty, and in LiCoO₂, whose cobalt has no moment, it is 6.5 eV where HSE06 gives 4.2.", "At a charge of −1 it was run only without spin, between two states that have spin. So a lower state there may have been missed, and the level that skips it isn't settled.", "With r²SCAN, VASP also relaxed the states that are stable or nearly so in a larger supercell, of 252 atoms whose images lie 14.5 Å apart, and corrected them likewise. That changed their energies by −0.07 eV at +1, −0.04 eV at 0, −0.03 eV at −1, −0.06 eV at −2 and −0.04 eV at −3. DD-RSH-CAM wasn't run in that cell, and its energies at those charges are given the same changes.", "As the Fermi level rises through the gap, the defect's charge seems to go from +1 to 0, then −2, then −3. (+1/0) lies 6.12 eV above the valence-band top and 2.80 eV below the conduction-band bottom. (0/−2) isn't settled, and came out 7.44 eV above the valence-band top and 1.48 eV below the conduction-band bottom. It takes more than one electron at once, but there the charge −1 lies 0.05 eV higher, so near that a negative U isn't shown. (−2/−3) lies 7.85 eV above the valence-band top and 1.06 eV below the conduction-band bottom.", "Counting from the valence-band top, the study from r²SCAN's energies, in HSE06's gap of 7.2 eV, has (+1/0) at 5.18 eV; (0/−2) at 6.25 eV; (−2/−3) at 6.75 eV. That puts (+1/0) 2.06 eV, (0/−2) 1.00 eV and (−2/−3) 0.50 eV below HSE06's conduction-band bottom.", "At a charge of +1, it has 4 O at 1.81 Å, where Si had 4 O at 1.62 Å. At a charge of 0, with one unpaired electron and 87% of the atoms' spin on one Ta, it has 4 O at 1.86 Å, where Si had 4 O at 1.62 Å. At a charge of −2, with one unpaired electron and 83% of the atoms' spin on one Ta, it has 4 O at 1.90 to 2.10 Å, where Si had 4 O at 1.62 Å, and lies 0.5 Å off the site. At a charge of −3, with two unpaired electrons and 74% of the atoms' spin on one Ta, it has 4 O at 1.93 to 2.24 Å, where Si had 4 O at 1.62 Å, and lies 0.7 Å off the site.", "The defect's own relaxation in DD-RSH-CAM gained 0.01 eV at +1, 0.02 eV at 0, 0.03 eV at −1, 0.04 eV at −2 and 0.05 eV at −3.", "At a charge of 0 the defect can capture a hole from the valence-band top, which frees 6.12 eV. The atoms then move, by 2.4 amu^½ Å in mass-weighted distance, and give 1.36 eV to phonons, so the emission peaks at 4.76 eV. Of that relaxation, 0.38 eV is the correction for the cell's size, mostly for the ions' polarisation beyond it. The motion and its forces are only those within the cell. By the forces that set off that motion, the phonons' mean energy is 76 meV, and so the Huang–Rhys factor is 18. That makes the band 0.76 eV wide at half its height in the cold, and 0.80 eV at 300 K. The two states' parabolas cross 4.2 eV up, which is the classical barrier to capture without light. Any error in DD-RSH-CAM's gap passes into these energies. Stiff modes rule the phonons' mean energy, so the Huang–Rhys factor is a lower bound. This isn't the light of a transition within Ta's own d or f shells, which wasn't calculated. This hybrid's light wasn't checked against measurement.", "In r²SCAN another spin lay about as low at a charge of −3. The hybrid may not have been run with that spin, so such a charge may be more stable than it seems here.", "In the study in r²SCAN, the last electron at a charge of −3 is bound hardly more deeply, if at all, than one that traps itself in the perfect crystal, which gains 0.55 eV with its self-interaction avoided. So it may belong or pass to the host, and that charge may not be stable.", "This defect has no settled list of stable charges in HSE06 or DD-RSH-CAM, so the functionals aren't compared on those, or on whether it has donor or acceptor levels. Of the levels that can be compared, (−2/−3) differs most: r²SCAN, HSE06 and DD-RSH-CAM put it 93%, 94% and 88% of the way up their gaps, and differ by 6% of the gap. Levels that aren't settled in HSE06 or DD-RSH-CAM are left out of this comparison, and the functionals may differ more on those. These results aren't independent: each hybrid starts from r²SCAN's structures and spins and tries no other charge, and r²SCAN takes HSE06's band edges."]}, "run_times": {"this_property": ["Our DFT code, r²SCAN DFPT permittivity and Born charges with their ground state (12 atoms, 4×4×4 k-mesh, further k-points of its own for the field's response): 7 s on 4 vCPUs (AMD EPYC 9R45).", "Our DFT code, RPA@r²SCAN dielectric matrix at one q-point with its ground state (12 atoms, 4 k-points, 1,161 empty bands, 150 eV screening cutoff): 13 s on 16 vCPUs (AMD EPYC).", "Our DFT code, DD-RSH-CAM single point (12 atoms, 45 k-points): 21 s on 16 vCPUs (AMD EPYC).", "Our DFT code, DD-RSH-CAM's screened stand-in single point with band energies (12 atoms, 45 k-points, bands at 6 k-points): 49 s on 16 vCPUs (AMD EPYC).", "Our DFT code, r²SCAN single point (12 atoms, 4×4×4 k-mesh): 4 s on 4 vCPUs (AMD EPYC 9R45).", "Our DFT code, HSE06 single point with band energies (12 atoms, 45 k-points, bands at 6 k-points): 41 s on 16 vCPUs (AMD EPYC).", "Our DFT code, r²SCAN single point with band energies (12 atoms, 192 k-points, bands at 4 k-points): 10 s on 4 vCPUs (AMD EPYC).", "Our DFT code, r²SCAN DFPT Γ-point phonons, permittivity and Born charges with their ground state (12 atoms, 4×4×4 k-mesh, further k-points of its own for the field's response): 31 s on 4 vCPUs (AMD EPYC 9R45).", "pydefect, finite-size charge corrections, 30 runs: 2 to 4 s each on 4 vCPUs, summing to 70 s.", "Its runs, timed or not, include those on the perfect crystal, and the semilocal search for the defect's structures."]}}